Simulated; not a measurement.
{"formula": "Ni2MnAl", "space_group": "Fm-3m", "property": "shifts of the vibrations at Γ with pressure", "method": {"name": "harmonic modes at Γ, from force constants by displacements in r²SCAN, in cells with 2% less and more volume, with the shape and atoms relaxed, in the same magnetic order", "program": "The DFT code, with our own scripts for the modes and their slopes", "known_error": "In our only test on a metal, Sb, the slope was nearly twice the measured one, while in 14 insulators without moments, half of 62 measured slopes, all under 10 cm⁻¹ per GPa, were met within 0.4."}, "notes": ["A Grüneisen parameter is −d ln ν/d ln V, and a slope is that times the frequency over the bulk modulus, both at zero pressure and 0 K.", "In our tests on 20 non-magnetic metals in r²SCAN, 1.5 times the k-points along each axis changed the highest line's Grüneisen parameter by 3% or less in 18, and by 10 and 14% in the other two.", "In our tests, two codes' Grüneisen parameters differed by up to 0.15 for lines above 170 cm⁻¹, and mostly by up to 0.4 for those from 90 to 150, and none under 90 was compared.", "The k-points can move a metal's low modes far: in our tests a denser mesh raised one by half in one metal, and made a large imaginary one real in another.", "The remaining notes are on the crystal's structure and ground state.", "r²SCAN can give a metal moments that are too large, or that the real one lacks, and can choose the wrong order."], "caution": "Some of these results are doubtful; see the notes after them.", "values": {"highest_mode_slope_cm-1_per_GPa": 3.3, "highest_mode_gruneisen_parameter": 1.72, "least_gruneisen_parameter_of_modes_from_50_cm-1": 1.71, "modes": [{"frequency_cm-1": 192, "symmetry": "T2g", "allowed_in": "Raman", "gruneisen_parameter": 1.86, "slope_cm-1_per_GPa": 2.1, "kinetic_energy_and_motion": "Ni 100%"}, {"frequency_cm-1": 265, "symmetry": "T1u", "allowed_in": "infrared", "gruneisen_parameter": 1.71, "slope_cm-1_per_GPa": 2.7, "kinetic_energy_and_motion": "Mn 72%, Ni 25%"}, {"frequency_cm-1": 321, "symmetry": "T1u", "allowed_in": "infrared", "gruneisen_parameter": 1.72, "slope_cm-1_per_GPa": 3.3, "kinetic_energy_and_motion": "Al 83%, Ni 16%"}], "bulk_modulus_GPa": 165}, "structure": {"cell": {"a": 5.766}, "sites": [["Ni", "8c", 0.25, 0.25, 0.25], ["Mn", "4a", 0, 0, 0], ["Al", "4b", 0.5, 0.5, 0.5]], "relaxed_in": "r²SCAN", "starting_structure": "a calculated one from the Materials Project"}, "ground_state": {"method": "r²SCAN", "program": "dft", "energy_above_hull_meV_per_atom": 0, "magnetic_order": "ferromagnetic"}, "notes_on_the_results": {"notes": ["If it's really a metal, free electrons largely hide the infrared lines.", "A separate calculation of its harmonic spectrum, by frozen waves, found no imaginary mode at its own wavevectors."]}, "run_times": {"this_property": ["r²SCAN relaxation in a fixed cell, 3 runs (4 atoms, 16×16×16 k-mesh, spin-polarised, 1 step): 5 to 12 s each on 16 vCPUs, summing to 25 s.", "r²SCAN finite-difference Γ-point phonons with their ground state, 3 runs (4 atoms, 16×16×16 k-mesh, spin-polarised): 68 to 93 s each on 16 vCPUs (AMD EPYC), summing to 4.2 min.", "Together these used 74 vCPU-minutes."]}}